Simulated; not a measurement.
{"title": "Selective deposition: binding and first reactions of HfCp(NMe₂)₃ [(cyclopentadienyl)tris(dimethylamido)hafnium] on TiN(111), with a full layer of O in the places of the next N, and H on one O in three", "notation": "A star marks what is bound to the surface. Cp is cyclopentadienyl and NMe₂ is dimethylamido.", "series": [{"series": "Selective deposition: HfCp(NMe₂)₃ [(cyclopentadienyl)tris(dimethylamido)hafnium] on each surface", "what_changes": "the surface"}, {"series": "Selective deposition: each precursor on TiN(111), with a full layer of O in the places of the next N, and H on one O in three", "what_changes": "the precursor"}], "method": {"slab": "The slab was cut from the bulk crystal, with 7 atomic layers, of which 4 are Ti. The lowest 3 are held at the bulk's places. A held layer of O covers its back. For this record DFT relaxed all but the 48 held atoms of the slab's 112 (Ti₄₈N₃₆H₄O₂₄), in a periodic cell of 10.35 by 10.35 Å at 120° (0.93 nm²) that is 32.5 Å high.", "dft": "Plane-wave PAW DFT, with a cutoff of 540 eV (around which the plane waves fade out), a 3×3 mesh of k-points shifted from Γ by 0.5 and 0.5 of a step, Gaussian smearing of 0.2 eV and a dipole correction. Each gas is one molecule in a box, at the same cutoff. Structures were converged on r²SCAN+rVV10's own forces, to 0.03 eV/Å unless a doubt says otherwise, by our optimiser, in which a learned potential only chooses the next point. Each energy is then a single point with a search for lower electronic states, magnetic ones included. The values in optB88-vdW, rev-vdW-DF2 and RPBE are such single points on r²SCAN+rVV10's structures, and not those methods' own minima or saddles. RPBE has no dispersion term, so can put a state that dispersion binds, as it does a large adsorbed molecule, far too high.", "search_for_poses": "Poses of the whole molecule were proposed by the learned potential PET-MAD-S 1.6.0 and another learned potential, from 240 starts and by brief heating. DFT relaxed 10 of the lowest. The bound state is the lowest that stayed whole, of those and of the reactions' own starts, and a lower one may exist.", "search_for_reactions": "The sorts of reaction were chosen by rule, from the molecule's groups and the face's sites. Each was searched with the potential PET-MAD (PET-MAD-S 1.6, learned from r²SCAN without spin), with D3(BJ) added, from many docked starts at a few sites of each kind and from the lowest poses, by climbing from half-made bonds and by driving them. DFT followed the likeliest paths of the likeliest sorts, going by their tops and by how firmly their products are held. A product is its own path's, and a lower one may lie at another site. No barrier was searched for between the gas, the bound state and a path's own start. A lower path, or another reaction altogether, may exist.", "states": "All of these are r²SCAN+rVV10's, unless a key names another method. An atom's number is its place in the cell, and a bonded neighbour is any atom within about 1.3 times the sum of the covalent radii, which at a saddle can be a mere contact. Energies count from the surface before the step, with any arriving gas far away. An imaginary wavenumber is from DFT's curvature along a direction that the optimiser's model gave, so its size is a lower limit. Where a molecule has no bound empty level, its LUMO is a state of its box. The dipole is the whole cell's, and is positive where its positive end is on top. Positions are those of the molecule and the atoms that hold it, with the vacuum along +z."}, "known_errors": ["This method's transition states missed our check against measurements: r²SCAN+rVV10 put 18 of 19, mostly of small molecules on silicon and metals, lower against the gas than experiments do, and was off by 0.38 eV on average (76% of their mean size, or 3.7 decades in a rate at 250 °C), and rev-vdW-DF2 by 0.30 eV (59%). A second check judged r²SCAN+rVV10's mean errors by pass marks that we fixed beforehand. Its measurements are mostly of small molecules, and its desorptions mostly of weakly bound ones, near 200 K. The 55 free-energy barriers to desorption from metals were 22% off, mostly too high, which passes, but is no better than guessing one value for all (rev-vdW-DF2 was 30% off, mostly too low, and misses). Without Au and Ag r²SCAN+rVV10's error is 32%, which would miss. The 31 on bare oxides and graphite were 18% off, which passes (rev-vdW-DF2 was 29% off, and misses). The 20 prefactors of desorption were 1.5 decades off, mostly too high, which only just passes, but is no better than guessing one value for all. The 16 free-energy barriers to a first reaction on metals were 26% off, mostly too low, which misses (rev-vdW-DF2 was 26% off, mostly too low, and misses). The 14 free-energy barriers to a layer's decomposition on metals were 51% off, mostly too high, which misses, and is no better than guessing one value for all (rev-vdW-DF2 was 50% off, and misses). The worst was four times too high, in a perfect layer that left its fragments no free site, and 3 more layers gave no value. The 10 chances that a precursor reacts at a collision were 4.2 decades off, too high in 8, which misses, and is no better than guessing one value for all (rev-vdW-DF2 was 4.0 decades off, too high in 8, and misses). About half of those references are our estimates from the dose that saturates a face, whereas the calculation is for its best site. The 12 chances that H₂ or CH₄ reacts at a collision with a metal were 1.6 decades off, too high in 12, which passes (rev-vdW-DF2 was 1.0 decades off, too high in 10, and passes). The 43 full layers' densities were 27% off, which misses. On metals the outcome was right for 42 of 43 molecules that react on heating, and 18 of 27 that leave whole, which misses. Another 5 of its slowest cases hadn't ended. No rate was checked for a precursor of Mo, Ru or Hf, on a native oxide, or for any precursor on a layer.", "In r²SCAN+rVV10, 39 bound states moved by 0.02 eV on average (1% of the binding), and by 0.2 eV at most. The tops of 34 fastest reactions moved by 0.11 eV (11% of the barrier): four were lower by 0.1 to 0.5 eV, and three were higher, the worst by 0.8 and 1.2 eV. Once a slower reaction's top fell by 0.5 eV, which made it the fastest. Both searches share their potentials and their rules for sites, so they can miss the same path.", "Outside the rates, energies are electronic ones, extrapolated to no smearing, with no zero-point, thermal or entropy terms and no spin–orbit coupling. They hold for this slab and coverage, and the slab's size wasn't varied for this case.", "The face is one ideal slab, without steps, defects or impurities other than any that its description names, and it carries one such molecule in each cell.", "These are calculated steps on ideal slabs, and no forecast of whether or where a film grows, even where the methods agree. A rule that we built on such steps called 22 of 50 published cases of selective deposition rightly (44%), where always saying “no selectivity” gets 25.", "Our oxidised TiN ends in a closed, ordered layer, in which each O is bonded to three Ti, with no terminal OH or open Ti. In r²SCAN+rVV10 at 250 °C, eight inhibitors reacted 3 to 26 decades more slowly on it than on our amorphous TiO₂, so a real, disordered oxide on TiN may be far more reactive."], "doubts": ["The full, ordered layer is an idealised ending.", "Some of these results are doubtful; see the notes after them."], "binding": {"value": {"quantity": "adsorption energy, which is negative where it binds. With its sign turned it's the barrier to desorption, if none lies in the way of adsorption", "eV": {"r²SCAN+rVV10": -1.51, "optB88-vdW": -1.61, "rev-vdW-DF2": -1.27, "RPBE": 0.89}, "agreement": "The slab's 3 methods with dispersion agree on the sign, and span 0.34 eV, or 23% of r²SCAN+rVV10's value. RPBE, without dispersion, has the opposite sign to r²SCAN+rVV10."}, "relaxed_poses_above_the_lowest_in_r²SCAN+rVV10_eV": "0.00 (it reacted), 0.00 (it reacted), 0.32 (it reacted), 0.32 (it reacted), 0.35 (it reacted), 0.35 (it reacted), 0.50 (it reacted), 0.50 (it reacted), 0.65, 1.10. These are the relaxations' own energies, before any search for a lower magnetic state.", "held_by": "2 hydrogen bonds between its N and the face's H", "shortest_distances_Å": {"its N to the face's H": 1.57}, "its_most_stretched_bond": "Hf–N, by 5%", "states": {"the surface alone": {"bonded_neighbours_Å": {"H89": "O88 0.96", "H97": "O96 0.96"}, "bader_charges_e": {"H89": 0.61, "H97": 0.61}, "work_function_eV": 3.53, "dipole_e_Å": 1.23}, "the free molecule": {"bonded_neighbours_Å": {"Hf113": "N143 2.04, N125 2.04, N134 2.05, C117 2.51, C116 2.53, C118 2.54, C114 2.55, C115 2.56", "N125": "C126 1.44, C124 1.46, Hf113 2.04", "N143": "C144 1.45, C142 1.45, Hf113 2.04"}, "bader_charges_e": {"Hf113": 2.35, "N125": -1.25, "N143": -1.25}, "homo_lumo_gap_eV": {"r²SCAN+rVV10": 3.76}}, "the bound molecule": {"bonded_neighbours_Å": {"H89": "O88 1.01", "H97": "O96 1.05", "Hf113": "N134 2.04, N143 2.11, N125 2.15, C114 2.49, C115 2.49, C118 2.50, C117 2.51, C116 2.51", "N125": "C126 1.47, C124 1.47, Hf113 2.15", "N143": "C142 1.47, C144 1.47, Hf113 2.11"}, "bader_charges_e": {"H89": 0.62, "H97": 0.61, "Hf113": 2.39, "N125": -1.24, "N143": -1.25, "sum over the atoms from the gas": 0.18}, "work_function_eV": 2.87, "dipole_e_Å": 1.57}}, "vibrations": {"method": "r²SCAN+rVV10, harmonic, with imaginary wavenumbers written as negative", "moving_atoms": "C11H25HfN3", "zero_point_energy_less_the_reactants_eV": 0.05, "wavenumbers_per_cm": [3230, 3221, 3208, 3179, 3168, 3099, 3097, 3092, 3090, 3081, 3062, 3036, 3035, 3015, 3002, 2974, 2971, 2965, 2962, 2949, 2940, 2910, 2905, 2715, 2070, 1516, 1506, 1503, 1498, 1489, 1485, 1483, 1479, 1475, 1472, 1471, 1466, 1464, 1457, 1454, 1446, 1444, 1436, 1429, 1422, 1393, 1388, 1304, 1265, 1248, 1238, 1211, 1176, 1160, 1155, 1149, 1147, 1140, 1129, 1121, 1117, 1111, 1103, 1096, 1087, 1072, 1059, 1055, 1047, 1042, 1038, 1012, 969, 949, 924, 922, 911, 872, 860, 855, 828, 825, 640, 631, 532, 508, 488, 377, 351, 313, 304, 302, 295, 283, 279, 266, 258, 253, 246, 239, 231, 226, 207, 188, 179, 172, 155, 149, 131, 122, 119, 115, 101, 92, 84, 74, 49, 37, 31, 13]}, "positions_Å": "O88 5.13 11.95 15.37; H89 4.80 11.97 16.33; O96 0.05 11.95 15.36; H97 0.38 11.97 16.36; Hf113 2.54 12.61 18.60; C114 1.91 14.94 18.00; C115 1.46 14.74 19.33; C116 2.59 14.58 20.16; C117 3.74 14.68 19.35; C118 3.32 14.91 18.01; H119 1.27 15.02 17.13; H120 0.43 14.69 19.65; H121 2.57 14.39 21.22; H122 4.76 14.59 19.69; H123 3.98 14.97 17.16; C124 0.45 10.46 18.05; N125 0.64 11.91 17.90; C126 -0.65 12.58 18.14; H127 0.20 10.18 19.08; H128 -0.35 10.10 17.40; H129 1.35 9.92 17.75; H130 -0.61 13.62 17.81; H131 -1.44 12.10 17.56; H132 -0.96 12.55 19.20; C133 3.65 11.45 21.22; N134 2.48 11.61 20.38; C135 1.29 11.59 21.19; H136 4.57 11.51 20.64; H137 3.70 12.22 22.01; H138 3.64 10.47 21.73; H139 1.32 12.37 21.98; H140 0.40 11.77 20.59; H141 1.16 10.63 21.70; C142 5.76 12.36 18.24; N143 4.41 11.85 18.00; C144 4.42 10.38 18.08; H145 6.49 11.82 17.63; H146 5.82 13.42 17.96; H147 6.07 12.25 19.29; H148 3.42 9.98 17.87; H149 4.74 10.02 19.06; H150 5.08 9.95 17.32"}, "reactions": [{"sort": "exchange of its NMe₂ with the face's O–H", "equation": "O–H* + HfCp(NMe₂)₃ → O–Hf(C₅H₅)(NMe₂)₂* + HNMe₂, with further changes of bonds", "reacting_bonds": {"where_the_path's_search_began": "at an O atom bonded to three Ti, with the proton of a neighbour, an OH bonded to three Ti", "bonds_to_form": ["H86–N134", "Hf113–O98"], "bonds_to_break": ["O85–H86"], "bonds_free_to_break_or_stay": ["Hf113–N134"]}, "outcome": "No barrier was found along this path. DFT followed it downhill to the reacted state. It starts 0.23 eV below the reactants apart, with the gas's nearest atom 2.6 Å from one of the surface's.", "doubts": ["Some of these results are doubtful; see the notes after them."], "values": [{"quantity": "energy of the path's last minimum, from the reactants apart. It lies near or above the products apart, and no barrier between the two is known", "eV": {"r²SCAN+rVV10": -2.15, "optB88-vdW": -2.34, "rev-vdW-DF2": -1.91, "RPBE": 0.92}, "agreement": "The slab's 3 methods with dispersion agree on the sign, and span 0.43 eV, or 20% of r²SCAN+rVV10's value. RPBE, without dispersion, has the opposite sign to r²SCAN+rVV10."}, {"quantity": "reaction energy with the by-product in the gas, from the reactants apart", "eV": {"r²SCAN+rVV10": -3.31, "optB88-vdW": -3.39, "rev-vdW-DF2": -3.06, "RPBE": -1.25}, "agreement": "The slab's 3 methods with dispersion agree on the sign, and span 0.33 eV, or 10% of r²SCAN+rVV10's value. RPBE, without dispersion, has the same sign as r²SCAN+rVV10."}], "states": [{"state": "the path's start", "is": "no minimum, but the point from which DFT's free relaxation began, as the potential's search placed it", "energy_eV": -0.23, "lengths_Å": {"H86–N134": 2.93, "Hf113–O98": 4.6, "O85–H86": 0.97, "Hf113–N134": 2.07}}, {"state": "the path's end", "is": "a minimum", "energy_eV": -2.15, "lengths_Å": {"H86–N134": 1.08, "Hf113–O98": 2.03, "O85–H86": 1.45, "Hf113–N134": 2.24}, "bonded_neighbours_Å": {"O85": "Ti77 2.00, Ti76 2.01, Ti73 2.01", "H86": "N134 1.08", "O98": "Hf113 2.03, Ti82 2.30, Ti73 2.31, Ti84 2.31", "Hf113": "O98 2.03, N134 2.24, N125 2.24, N143 2.25, C118 2.66, C117 2.66, C115 2.67, C114 2.69, C116 2.69", "N134": "H86 1.08, C135 1.48, C133 1.48, Hf113 2.24"}, "bader_charges_e": {"O85": -1.29, "H86": 0.52, "O98": -1.35, "Hf113": 2.45, "N134": -1.21}, "work_function_eV": 1.96, "dipole_e_Å": 2.03, "other_bonds_since_the_reactants": "H94–N143 and H97–N125 formed, and O93–H94 and O96–H97 parted"}, {"state": "the surface after the step", "is": "a minimum", "lengths_Å": {"Hf113–O98": 2.22}, "bonded_neighbours_Å": {"O85": "Ti73 2.09, Ti76 2.14, Ti77 2.17, Hf113 2.10", "O98": "Ti73 2.06, Ti82 2.13, Ti84 2.16, Hf113 2.22", "Hf113": "O85 2.10, O99 2.18, O98 2.22, N125 2.39, N143 2.41, C117 2.54, C115 2.55, C114 2.56, C116 2.56, C118 2.56"}, "bader_charges_e": {"O85": -1.34, "O98": -1.34, "Hf113": 2.51}, "work_function_eV": 2.53, "dipole_e_Å": 1.74, "other_bonds_since_the_reactants": "O85–Hf113, H94–N143, H97–N125 and O99–Hf113 formed, and O93–H94 and O96–H97 parted"}, {"state": "the leaving gas", "is": "a molecule of C₂H₇N", "lengths_Å": {"H86–N134": 1.01}, "bonded_neighbours_Å": {"H86": "N134 1.01", "N134": "H86 1.01, C135 1.45, C133 1.45"}, "bader_charges_e": {"H86": 0.34, "N134": -1.03}, "homo_lumo_gap_eV": {"r²SCAN+rVV10": 5.15}}], "positions_Å": {"the surface after the step": "Ti73 -4.33 7.46 14.08; Ti76 -1.70 5.96 14.27; Ti77 -1.71 8.96 14.26; Ti82 -6.89 5.96 14.27; Ti84 -4.34 4.48 14.23; O85 -2.73 7.44 15.43; H94 -6.92 7.32 16.70; H97 -3.41 4.94 16.61; O98 -5.11 6.10 15.43; Hf113 -4.20 7.48 16.92; C114 -3.34 7.65 19.33; C115 -2.25 8.00 18.48; C116 -2.56 9.22 17.85; C117 -3.86 9.61 18.26; C118 -4.32 8.65 19.20; H119 -3.41 6.79 19.96; H120 -1.34 7.45 18.33; H121 -1.95 9.74 17.14; H122 -4.38 10.49 17.94; H123 -5.25 8.67 19.73; C124 -2.27 4.93 18.19; N125 -3.57 5.27 17.58; C126 -4.63 4.40 18.12; H127 -2.23 5.23 19.24; H128 -2.12 3.85 18.13; H129 -1.47 5.42 17.64; H130 -5.50 4.45 17.47; H131 -4.30 3.36 18.13; H132 -4.89 4.71 19.13; C142 -7.08 8.88 17.89; N143 -6.50 7.55 17.62; C144 -7.10 6.57 18.55; H145 -7.01 9.12 18.95; H146 -6.58 9.64 17.30; H147 -8.14 8.89 17.60; H148 -7.01 5.57 18.15; H149 -8.17 6.79 18.68; H150 -6.62 6.63 19.53"}, "notes_on_the_results": {"doubts": ["By the path's end, H94–N143 and H97–N125 formed, and O93–H94 and O96–H97 parted too. The energies include that.", "In the path's start the molecule comes within 2.9 Å of its periodic image, so the values are those of a crowded layer."]}}], "other_sorts_that_were_searched": [{"sort": "exchange of its C₅H₅ with the face's O–H", "equation": "O–H* + HfCp(NMe₂)₃ → O–Hf(NMe₂)₃* + CpH", "outcome": "The potential ranked it behind those above, so DFT didn't follow it."}], "rates": {"about": "Rates are by transition-state theory, from each named method's energies on r²SCAN+rVV10's structures, with a value for each temperature. The spread is the range of the methods' logarithms. rev-vdW-DF2 and optB88-vdW are close kin, so their agreement shows little. Gases are ideal, with their translation, rigid rotation, symmetry number and spin. Calculated vibrations are r²SCAN+rVV10's harmonic ones, of the whole molecule and of the surface's light atoms that it engages. A small imaginary one counts as real, and any under 50 cm⁻¹ is raised to that. Every site is taken to cover 0.2 nm², to match the calculated one, to ignore its neighbours and to trap each molecule that strikes it while it's empty. Desorption follows from that by detailed balance. “At once” marks a constant over kT/h, about 10¹³ s⁻¹, where this theory fails and no spread is given. A reaction's rate is how fast an unreacted site is converted for good, if that were its only reaction. A product can fall back until its by-product leaves, or until a further step uses it up, which is assumed to take a second. Only the time that a site spends unreacted is counted, so a rate can exceed that step's. A reaction with no barrier, whose product lies below the bound molecule, is taken straight from the gas, with no wait as that molecule, so its rate is an upper limit. The rate includes the wait for a molecule, so it can't exceed the collisions, and methods that all reach that limit may still differ on the barrier. Tunnelling, other conformers and a weakly bound molecule's free gliding are left out, so the spread isn't the whole error. These are single steps on an ideal face, and not rates of growth.", "celsius": [150, 250, 350, 450], "gas_pressure_Pa": 10, "log10_collisions_with_a_site_per_second": [4.1, 4.1, 4.0, 4.0], "the_whole_molecule": {"vibrations": "calculated", "entropy_of_adsorption_J_per_mol_K_at_250_C_and_1_bar": -258, "desorption": {"log10_prefactor_per_second_at_250_C": 21.3, "arrhenius_activation_energy_eV_at_250_C": {"r²SCAN+rVV10": 1.44, "rev-vdW-DF2": 1.2, "optB88-vdW": 1.55}, "log10_rate_constant_per_second": {"r²SCAN+rVV10": [4.1, 7.4, 9.7, 11.3], "rev-vdW-DF2": [7.0, 9.7, 11.6, 12.9], "optB88-vdW": [2.9, 6.4, 8.8, 10.5], "spread": [4.1, 3.3, 2.8, 2.4]}}, "log10_share_of_sites_taken_if_it_did_not_react": {"r²SCAN+rVV10": [-0.3, -3.4, -5.6, -7.2], "rev-vdW-DF2": [-2.9, -5.7, -7.6, -8.9], "optB88-vdW": [0.0, -2.3, -4.8, -6.5], "spread": [2.9, 3.4, 2.8, 2.4]}}, "reactions": [{"equation": "O–H* + HfCp(NMe₂)₃ → O–Hf(C₅H₅)(NMe₂)₂* + HNMe₂, with further changes of bonds", "note": "No barrier was found on the path to its product, so its rate is an upper limit.", "vibrations": "calculated", "log10_chance_that_a_colliding_molecule_reacts_before_it_leaves": {"r²SCAN+rVV10": [0.0, 0.0, 0.0, 0.0], "rev-vdW-DF2": [0.0, 0.0, 0.0, 0.0], "optB88-vdW": [0.0, 0.0, 0.0, 0.0], "spread": [0.0, 0.0, 0.0, 0.0]}, "log10_rate_per_site_per_second": {"r²SCAN+rVV10": [4.1, 4.1, 4.0, 4.0], "rev-vdW-DF2": [4.1, 4.1, 4.0, 4.0], "optB88-vdW": [4.1, 4.1, 4.0, 4.0], "spread": [0.0, 0.0, 0.0, 0.0]}}]}, "notes_on_the_results": {"doubts": ["The bound molecule comes within 2.4 Å of its periodic image, so its energy includes that contact."]}, "run_times": ["placing of the adsorbate's starts, by geometry alone: 9 s on 4 vCPUs (Intel Xeon).", "relaxations with a learned potential, and not DFT, 2 runs (150 atoms): 6 to 75 s each on one shared H100.", "anneals by molecular dynamics, and relaxations with a learned potential, and not DFT, 2 runs (140 to 150 atoms): 66 to 70 s each on one shared H100.", "search for poses with the learned potential PET-MAD-S 1.6.0 and D3 (150 atoms): 1,758 s on 16 vCPUs (AMD EPYC).", "r²SCAN+rVV10 relaxation, with the learned potential PET-MAD choosing the steps, 15 runs (112 to 150 atoms): 139 to 2,056 s each on 16 vCPUs (AMD EPYC, Intel Xeon).", "r²SCAN+rVV10 single point, with a search for lower electronic states, 8 runs (112 to 150 atoms): 655 to 1,490 s each on 16 vCPUs (AMD EPYC, Intel Xeon).", "r²SCAN+rVV10 relaxation of a molecule in the DFT code, with the learned potential PET-MAD choosing the steps (38 atoms): 79 s on 16 vCPUs (AMD EPYC).", "r²SCAN+rVV10 single point of a molecule in the DFT code, with a search for lower electronic states (38 atoms): 49 s on 16 vCPUs (AMD EPYC).", "search for the step's paths with the learned potential PET-MAD and D3(BJ), 2 runs (150 atoms): 4,298 to 14,302 s each on 16 vCPUs (Intel Xeon).", "r²SCAN+rVV10 search for saddles and their ends in the DFT code, with the learned potential PET-MAD choosing the steps (150 atoms): 1,465 s on 16 vCPUs (AMD EPYC).", "r²SCAN+rVV10 relaxation of a molecule in the DFT code, with the learned potential PET-MAD choosing the steps (10 atoms): 34 s on 8 vCPUs (Intel Xeon).", "r²SCAN+rVV10 single point of a molecule in the DFT code, with a search for lower electronic states (10 atoms): 36 s on 8 vCPUs (AMD EPYC).", "rev-vdW-DF2 single point of a molecule in the DFT code, with a search for lower electronic states (38 atoms): 27 s on 16 vCPUs (AMD EPYC).", "optB88-vdW single point of a molecule in the DFT code, with a search for lower electronic states (38 atoms): 33 s on 16 vCPUs (AMD EPYC).", "RPBE single point of a molecule in the DFT code, with a search for lower electronic states (38 atoms): 28 s on 16 vCPUs (AMD EPYC).", "rev-vdW-DF2 single point of a molecule in the DFT code, with a search for lower electronic states (10 atoms): 20 s on 8 vCPUs (AMD EPYC).", "optB88-vdW single point of a molecule in the DFT code, with a search for lower electronic states (10 atoms): 20 s on 8 vCPUs (AMD EPYC).", "RPBE single point of a molecule in the DFT code, with a search for lower electronic states (10 atoms): 10 s on 8 vCPUs (AMD EPYC).", "rev-vdW-DF2 single point, with a search for lower electronic states, 2 runs (112 to 150 atoms): 385 to 517 s each on 16 vCPUs (AMD EPYC).", "optB88-vdW single point, with a search for lower electronic states, 2 runs (112 to 150 atoms): 299 to 797 s each on 16 vCPUs (AMD EPYC, Intel Xeon).", "RPBE single point, with a search for lower electronic states, 2 runs (112 to 150 atoms): 316 to 591 s each on 16 vCPUs (AMD EPYC).", "rev-vdW-DF2 single points on 2 structures in the DFT code, with a search for lower electronic states (150 atoms): 1,001 s on 16 vCPUs (AMD EPYC).", "optB88-vdW single points on 2 structures in the DFT code, with a search for lower electronic states (150 atoms): 1,052 s on 16 vCPUs (AMD EPYC).", "RPBE single points on 2 structures in the DFT code, with a search for lower electronic states (150 atoms): 1,151 s on 16 vCPUs (AMD EPYC).", "r²SCAN+rVV10 force constants by finite differences in the DFT code, 14 runs (38 to 150 atoms): 798 to 8,434 s each on 16 vCPUs (AMD EPYC, Intel Xeon).", "r²SCAN+rVV10 force constants by finite differences in the DFT code (10 atoms): 298 s on 8 vCPUs (AMD EPYC)."]}